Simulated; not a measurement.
{"formula": "SrY4S5", "space_group": "C2/m", "property": "plasma frequency and Fermi velocity", "method": {"name": "r²SCAN", "program": "The DFT code and BoltzTraP2 26.3.1", "known_error": "In our tests on 28 metals, its plasma frequencies missed the measured ones by 13% in the median and were mostly too high, most of all in the magnets Fe and FeSn, at 1.7 and 2.6 times the measured."}, "notes": ["BoltzTraP2 interpolated the bands from 5408 irreducible k-points. The sums over the Fermi surface are at 300 K, without spin–orbit coupling. The plasma frequency is Drude's, unscreened. All electrons are taken to have one mean free path λ, which isn't calculated. Correlations that make electrons heavier are left out."], "structure": {"cell": {"a": 13.189, "b": 3.955, "c": 9.745, "beta": 119.55}, "sites": [["Sr", "2a", 0, 0, 0], ["Y", "4i", 0.1973, 0, 0.7863], ["Y", "4i", 0.4042, 0, 0.597], ["S", "2c", 0, 0, 0.5], ["S", "4i", 0.2014, 0, 0.3095], ["S", "4i", 0.3902, 0, 0.1028]], "relaxed_in": "r²SCAN", "starting_structure": "a calculated one from the Alexandria database"}, "values": {"plasma_frequency_eV": 4.17, "rms_fermi_velocity_1e5_m_per_s": 6.26, "resistivity_times_mean_free_path_1e-16_ohm_m2": 18.6, "lowest_plasma_frequency_eV": 3.16, "highest_plasma_frequency_eV": 5.07, "resistivity_times_mean_free_path_along_best_axis_1e-16_ohm_m2": 13.9, "resistivity_times_mean_free_path_along_worst_axis_1e-16_ohm_m2": 28.3}, "ground_state": {"method": "r²SCAN", "program": "dft", "energy_above_hull_meV_per_atom": 24, "magnetic_order": "none"}, "notes_on_the_results": {"notes": ["The plasma frequency is 5.07 eV along b, 4.06 at 7° from a and 3.16 at 7° from the normal to the ab plane, with a root mean square of 4.17. On their own k-mesh, these sums have 0.38 states per eV and atom at the Fermi level.", "The resistivity times λ is 13.9 × 10⁻¹⁶ Ω m² along b, 18.6 at 8° from a and 28.3 at 8° from the normal to the ab plane, with a harmonic mean of 18.6."]}, "run_times": {"this_property": ["r²SCAN single point with band energies, 11 runs (10 atoms, 216 k-points): from 9 s (bands at 111 k-points) to 34 s (bands at 1,909 k-points) on 16 vCPUs (AMD EPYC), summing to 3.4 min.", "BoltzTraP2, band interpolation and Boltzmann transport, 4 runs (10 atoms, 5 bands): from 4 s (111 irreducible k-points) to 19 s (1,909 irreducible k-points) on 4 vCPUs (AMD EPYC), summing to 34 s.", "BoltzTraP2, band interpolation and Boltzmann transport (10 atoms, 5 bands, 5,408 irreducible k-points): 69 s on 32 vCPUs (AMD EPYC).", "Together these used 94 vCPU-minutes."]}}